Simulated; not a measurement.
{"subject": "Segregation of W to the coincidence interface of Mo(110) with Ti-terminated TiN(111)", "series": ["Guests at the coincidence interface of Mo(110) with Ti-terminated TiN(111), in which the guest changes", "W at the interfaces of Mo (bcc), in which the other material or the faces that meet changes"], "method": "Plane-wave PAW r²SCAN, at a cutoff of 510 eV, with no spin–orbit coupling, zero-point energy or entropy. The periodic cell has 175 sites and one guest for every 0.98 nm² of the interface, 7.7 Å from its images. Its size is fixed, and its second interface, whose atoms are held, is 13.5 Å away across the Mo. The learned potential PET-MAD proposed forms at the interface from 43 starts. r²SCAN relaxed 16 of those forms, mostly the likeliest to be lowest. The perfect crystal, in a cell of 128 sites, was searched likewise. The starts had the guest both on sites and in holes, and an atom that it replaces goes to the perfect crystal. A guest beside a vacancy wasn't tried, and a large one may lie lower there. Nor was it tried on the sites of the TiN or inside that, where it may lie lower. Relaxations ran to 0.015 eV/Å, looser than the program's default, on 4 k-points with a Gaussian smearing of 0.25 eV. Each energy is a single point on 24 k-points, at a smearing of 0.15 eV, with a search for lower electronic states, extrapolated to no smearing. In those the program solves a few k-points and interpolates to the rest, which isn't its default, and the search's trials take a coarser mesh. The other cells' meshes are about as dense. The other methods are such single points on r²SCAN's lowest structures, scaled to their own volume of Mo: PBEsol (480 eV, lengths × 0.9932) and RPBE (480 eV, lengths × 1.008). Neighbours are an element's atoms up to 1.25 times as far as its nearest. A segregation energy is a form's energy less that of the guest's lowest form in the perfect crystal, so a negative one means that the interface binds it. Whether the guest would dissolve or precipitate isn't tested.", "known_errors": "In our tests on 6 cases at interfaces, twice the area moved the lowest segregation energy by 0.04 eV on average (8% of the mean size, and at most 0.11 eV), and the change in the work of separation by 0.07 eV on average (8% of the mean size, and at most 0.18 eV). Harder searches on other potentials found a form over 0.05 eV lower, in the bulk or at the interface, in none of 20 random cases, and on the faces in 4 of 20. None of those tests had a compound wire or SiO2. ", "lab_check": "Too few measurements could be compared to pass or fail our segregation energies at interfaces. Against the only one, a loosely measured enthalpy at Al's interface with Al₂O₃, r²SCAN bound the guest too weakly, by 57% of the measured size.", "clean_interface": {"method": "r²SCAN", "surface_cells_of_wire_and_partner": [14, 13], "angle_between_their_shortest_lattice_vectors_deg": 0.8, "wire_strain_percent": 0, "partner_principal_strains_percent": [0.2, -2.7], "wire_thickness_A": 13.5, "partner_thickness_A": 9.7, "wire_atoms_in_a_full_layer": 14, "wire_atoms_added_at_the_interface": 0, "wires_outer_layers": [{"atoms": 14, "spacing_from_the_partners_first_layer_A": 2.35}], "pairs_across_the_interface": {"Mo-N": {"shortest_A": 3.59}, "Mo-Ti": {"shortest_A": 2.71, "within_3.77_A": {"pairs_per_nm2": 51.9, "mean_A": 3.07}}}, "work_of_separation_J_m2": 5.09, "work_of_parting_one_layer_within_the_wire_J_m2": 6.05, "found_by": "learned potentials' searches over translations and the number of the wire's atoms, with the lowest forms relaxed in r²SCAN. The orientation and termination were chosen, and the interface was kept sharp."}, "in_the_perfect_crystal": [{"form": "in place of Mo", "r²SCAN": {"site_without_the_guest": {"neighbours": "14 Mo at a mean 2.91 Å", "Voronoi_volume_A3": 15.6}, "guest_to_neighbours_A": {"Mo": [2.73, 2.73, 2.73, 2.73, 2.73, 2.73, 2.73, 2.73, 3.15, 3.15, 3.15, 3.15, 3.15, 3.15]}, "guest_Voronoi_volume_A3": 15.7, "largest_move_of_the_host_A": 0.0, "guest_Bader_charge_e": -0.18, "guest_Hirshfeld_moment_muB": 0.0}, "PBEsol": {"guest_Hirshfeld_moment_muB": 0.0}, "RPBE": {"guest_Hirshfeld_moment_muB": 0.0}}], "at_the_interface": [{"form": "in place of Mo, 3.4 Å from the plane", "such_places_per_nm2": 1.02, "r²SCAN": {"site_without_the_guest": {"neighbours": "14 Mo at a mean 2.90 Å", "Voronoi_volume_A3": 15.6}, "guest_to_neighbours_A": {"Mo": [2.67, 2.72, 2.73, 2.73, 2.73, 2.73, 2.74, 2.75, 3.13, 3.14, 3.15, 3.15, 3.15, 3.15]}, "guest_Voronoi_volume_A3": 15.6, "largest_move_of_the_host_A": 0.01, "guest_Bader_charge_e": -0.15, "guest_Hirshfeld_moment_muB": 0.0, "segregation_energy_eV": 0.0}, "PBEsol": {"guest_Hirshfeld_moment_muB": 0.0}, "RPBE": {"guest_Hirshfeld_moment_muB": 0.0}}, {"form": "in place of Mo, 3.4 Å from the plane", "such_places_per_nm2": 1.02, "r²SCAN": {"site_without_the_guest": {"neighbours": "14 Mo at a mean 2.91 Å", "Voronoi_volume_A3": 15.6}, "guest_to_neighbours_A": {"Mo": [2.68, 2.73, 2.73, 2.73, 2.73, 2.73, 2.73, 2.74, 3.14, 3.14, 3.15, 3.15, 3.16, 3.16]}, "guest_Voronoi_volume_A3": 15.6, "largest_move_of_the_host_A": 0.01, "guest_Bader_charge_e": -0.16, "guest_Hirshfeld_moment_muB": 0.0, "segregation_energy_eV": 0.0}}, {"form": "in place of Mo, 3.4 Å from the plane (the tightest site)", "such_places_per_nm2": 1.02, "r²SCAN": {"site_without_the_guest": {"neighbours": "14 Mo at a mean 2.90 Å", "Voronoi_volume_A3": 15.5}, "guest_to_neighbours_A": {"Mo": [2.67, 2.72, 2.72, 2.73, 2.73, 2.73, 2.74, 2.76, 3.12, 3.14, 3.14, 3.14, 3.15, 3.15]}, "guest_Voronoi_volume_A3": 15.6, "largest_move_of_the_host_A": 0.01, "guest_Bader_charge_e": -0.15, "guest_Hirshfeld_moment_muB": 0.0, "segregation_energy_eV": 0.0}}, {"form": "in place of Mo, 3.4 Å from the plane", "such_places_per_nm2": 1.02, "r²SCAN": {"site_without_the_guest": {"neighbours": "14 Mo at a mean 2.90 Å", "Voronoi_volume_A3": 15.6}, "guest_to_neighbours_A": {"Mo": [2.69, 2.71, 2.73, 2.73, 2.73, 2.73, 2.74, 2.76, 3.12, 3.13, 3.14, 3.14, 3.15, 3.16]}, "guest_Voronoi_volume_A3": 15.6, "largest_move_of_the_host_A": 0.01, "guest_Bader_charge_e": -0.15, "guest_Hirshfeld_moment_muB": 0.0, "segregation_energy_eV": 0.01}}, {"form": "in place of Mo, 3.4 Å from the plane", "such_places_per_nm2": 1.02, "r²SCAN": {"site_without_the_guest": {"neighbours": "14 Mo at a mean 2.91 Å", "Voronoi_volume_A3": 15.6}, "guest_to_neighbours_A": {"Mo": [2.68, 2.73, 2.73, 2.73, 2.74, 2.74, 2.74, 2.74, 3.14, 3.14, 3.15, 3.15, 3.15, 3.16]}, "guest_Voronoi_volume_A3": 15.6, "largest_move_of_the_host_A": 0.01, "guest_Bader_charge_e": -0.16, "guest_Hirshfeld_moment_muB": 0.0, "segregation_energy_eV": 0.01}}, {"form": "in place of Mo, 3.4 Å from the plane", "such_places_per_nm2": 1.02, "r²SCAN": {"site_without_the_guest": {"neighbours": "14 Mo at a mean 2.91 Å", "Voronoi_volume_A3": 15.6}, "guest_to_neighbours_A": {"Mo": [2.67, 2.72, 2.73, 2.74, 2.74, 2.74, 2.74, 2.74, 3.14, 3.14, 3.15, 3.15, 3.15, 3.15]}, "guest_Voronoi_volume_A3": 15.6, "largest_move_of_the_host_A": 0.01, "guest_Bader_charge_e": -0.16, "guest_Hirshfeld_moment_muB": 0.0, "segregation_energy_eV": 0.01}}, {"form": "in place of Mo, 1.2 Å from the plane (the roomiest site)", "such_places_per_nm2": 1.02, "r²SCAN": {"site_without_the_guest": {"neighbours": "10 Mo at a mean 2.91 Å, 3 Ti at a mean 2.97 Å and 3 N at a mean 3.97 Å", "Voronoi_volume_A3": 16.5}, "guest_to_neighbours_A": {"Mo": [2.71, 2.72, 2.73, 2.74, 2.75, 2.78, 3.14, 3.16, 3.17, 3.2], "Ti": [2.79, 2.84, 3.27], "N": [3.68, 4.09, 4.12]}, "guest_Voronoi_volume_A3": 16.4, "largest_move_of_the_host_A": 0.02, "guest_Bader_charge_e": -0.61, "guest_Hirshfeld_moment_muB": 0.0, "segregation_energy_eV": 0.03}}], "lowest_form": {"segregation_energy_eV": {"r²SCAN": 0.0, "PBEsol": 0.01, "RPBE": 0.01}, "agreement": "In r²SCAN, PBEsol and RPBE the value is within 0.05 eV of zero."}, "cohesion": {"method": "The cell is parted between its two materials by 13 Å of vacuum, with a dipole correction, and relaxed. The change in the work of separation is the guest's energy on the faces less that in its lowest form at the interface (Rice and Wang's measure), so a positive one strengthens it and a negative one embrittles it. This is ideal brittle parting, with no plasticity, and it matters only as far as the guest gathers there. r²SCAN relaxed 4 of the potential's forms on the faces. The two materials stay joined at the cell's second interface.", "lab_check": "This sort missed its lab check, of the sign of a guest's effect on adhesion. With the guest in the lowest form that counted on either face, r²SCAN (in some cases r²SCAN+rVV10) had the right sign in 12 of 13 cases where it lowers a measured adhesion, and in 6 of 11 where it raises one (3 of 11 before we found values on oxides' faces unsound, and stopped counting them). With the guest kept on the wire's face those were 9 of 13 and 9 of 11. Most of the measurements are loose, and a bare face can be far more reactive than a real one.", "doubts": ["Some of these results are doubtful; see the notes after them."], "with_the_guest_on_the_face_of_the_wire": {"form": "in place of Mo, 2.1 Å beneath the outermost plane of the face of Mo", "r²SCAN": {"site_without_the_guest": {"neighbours": "14 Mo at a mean 2.89 Å", "Voronoi_volume_A3": 15.3}, "guest_to_neighbours_A": {"Mo": [2.66, 2.66, 2.73, 2.73, 2.73, 2.73, 2.74, 2.74, 3.07, 3.08, 3.15, 3.15, 3.15, 3.16]}, "guest_Voronoi_volume_A3": 15.3, "largest_move_of_the_host_A": 0.02, "guest_Bader_charge_e": -0.09, "guest_Hirshfeld_moment_muB": 0.0, "change_in_work_function_eV": -0.01, "segregation_energy_eV": 0.01}, "PBEsol": {"guest_Hirshfeld_moment_muB": 0.0}, "RPBE": {"guest_Hirshfeld_moment_muB": 0.0}, "change_in_work_of_separation_eV_per_guest": {"r²SCAN": 0.01, "PBEsol": 0.01, "RPBE": 0.01}, "at_this_coverage": {"r²SCAN": {"J_m2": 0.0, "percent_of_the_clean_work": 0.0}}, "agreement": "In r²SCAN, PBEsol and RPBE the value is within 0.05 eV of zero."}, "with_the_guest_on_the_face_of_the_other_material": {"form": "added, 1.9 Å beyond the outermost plane of the face of TiN", "r²SCAN": {"guest_to_neighbours_A": {"Ti": [2.47, 2.47, 2.6]}, "largest_move_of_the_host_A": 0.07, "guest_Bader_charge_e": -1.02, "guest_Hirshfeld_moment_muB": 1.2, "change_in_work_function_eV": -0.37, "segregation_energy_eV": 2.84}, "PBEsol": {"guest_Hirshfeld_moment_muB": 0.63}, "RPBE": {"guest_Hirshfeld_moment_muB": 0.85}, "change_in_work_of_separation_eV_per_guest": {"r²SCAN": 2.84, "PBEsol": 2.93, "RPBE": 2.6}, "at_this_coverage": {"r²SCAN": {"J_m2": 0.46, "percent_of_the_clean_work": 9.1}}, "agreement": "The methods agree on the sign. In r²SCAN, PBEsol and RPBE it raises the work of this parting, which isn't the easiest. They span 0.33 eV, or 11% of the largest."}, "notes_on_the_results": {"doubts": ["In r²SCAN, PBEsol and RPBE, on the faces, the cell without the guest is magnetic, and the guest can change its moments."]}}, "structure": {"about": "The lowest form at the interface, relaxed in r²SCAN, in Å, from the guest outwards. The interface is normal to z.", "cell": [[7.276, 2.573, 0.0], [-1.819, 12.863, 0.0], [1.408, 1.398, 23.122]], "atoms": "W 0.00 0.00 0.00; Mo -0.84 -1.26 2.20; Mo 0.90 1.28 -2.23; Mo -0.92 2.56 0.01; Mo 2.73 0.00 -0.01; Mo 0.91 -2.58 -0.03; Mo -2.73 0.00 0.01; Mo -0.92 -1.29 -2.24; Mo 0.95 1.30 2.23; Mo 1.87 -1.25 2.18; Mo 1.81 2.56 0.01; Mo -1.81 -2.57 -0.02; Mo -1.81 1.28 2.23; Mo -1.83 1.28 -2.22; Mo 1.81 -1.29 -2.24; Mo -0.06 3.83 2.22; Mo -0.03 -3.85 2.19; Mo -0.02 3.85 -2.22; Mo 3.63 -2.58 -0.04; Mo -3.65 -1.29 -2.23; Mo -3.66 2.56 0.01; Mo -0.02 -3.86 -2.25; Mo -0.02 -0.01 -4.47; Mo 3.70 1.31 2.22; Ti 0.26 0.04 4.55; Mo -2.71 -3.83 2.17; Mo 2.67 -3.87 2.21; Mo 2.70 3.84 2.23; Mo 2.71 3.85 -2.22; Mo 0.88 5.14 0.00; Mo -0.92 2.56 -4.46; Mo -2.81 3.82 2.21; Mo -2.75 3.85 -2.23; Mo 2.71 -3.86 -2.25; Mo -0.93 -5.15 -0.05; Mo 2.71 -0.01 -4.48; Mo -2.75 -0.01 -4.46; Mo -2.74 -3.86 -2.25; Mo 0.90 -2.58 -4.49; Ti -2.64 0.05 4.55; Ti -1.17 -2.54 4.56; Ti -1.16 2.63 4.55; Mo 1.81 2.56 -4.46; Mo 1.79 -5.15 -0.04; Mo -1.85 5.14 -0.01; Mo -1.83 -2.58 -4.48; Ti 1.79 -2.54 4.57; Ti 1.74 2.63 4.55; Ti 3.17 0.04 4.55; N -1.17 -0.81 5.75; N 0.27 1.77 5.74; N 1.76 -0.82 5.75; Mo -3.65 2.56 -4.45; Mo 3.63 -2.58 -4.48; N -2.65 1.78 5.74; N 0.36 -3.38 5.75; N 3.18 1.76 5.75; Mo -0.99 6.39 2.20; Mo 4.51 -5.15 -0.02; Mo 0.90 5.14 -4.46; Mo 0.88 1.27 -6.69; Ti 0.48 -5.10 4.58; Mo 0.90 -6.44 -2.24; Mo -0.92 -5.15 -4.48; Mo -0.94 -1.30 -6.71; Ti 0.28 5.20 4.55; Mo 1.74 6.39 2.20; Mo 1.81 6.42 -2.23; Mo -1.85 1.27 -6.68; Mo -1.84 5.14 -4.46; Mo 1.81 -5.15 -4.47; Mo -1.83 -6.44 -2.24; Mo 1.80 -1.29 -6.72; Mo -1.89 -6.46 2.21; Ti -1.20 0.91 6.94; Ti 0.32 -1.67 6.95; N -2.58 -3.39 5.75; Ti 1.73 0.91 6.94; N -1.22 4.36 5.73; Ti -2.51 -5.11 4.58; N 1.70 4.35 5.74; Ti -2.67 5.20 4.56; N 3.32 -3.37 5.74; Ti -2.62 -1.67 6.94; Ti 3.20 5.20 4.55; Ti 3.46 -5.09 4.57; Mo -0.02 3.85 -6.66; Mo -0.01 -3.86 -6.72; Mo -3.67 -1.30 -6.70; Ti 0.22 3.49 6.95; Ti 3.26 -1.67 6.95; Mo 2.70 3.85 -6.67; Mo -2.73 3.85 -6.66; Mo 2.73 -3.86 -6.71; Ti -1.07 -4.24 6.95; N 0.30 0.05 8.21; Mo -2.75 -3.86 -6.72; Ti -2.71 3.50 6.95; N -0.99 -5.94 5.74; Ti 1.89 -4.23 6.96; Ti 3.15 3.49 6.95; N -2.63 0.05 8.21; N -1.12 -2.52 8.21; N -1.21 2.62 8.20; N 1.72 2.62 8.20; N 1.81 -2.52 8.22; N 3.22 0.05 8.21; Mo -0.10 -0.04 -8.92; N 0.16 6.93 5.73; Mo -0.94 2.54 -8.88; Mo 2.65 -0.03 -8.93; Ti -1.31 6.07 6.95; Mo 0.91 -6.44 -6.69; Mo -2.83 -0.05 -8.90; Mo -2.74 -7.72 -4.47; Mo 0.90 -2.57 -8.93; Ti 1.63 6.07 6.95; Mo 1.75 2.53 -8.88; Mo 1.82 6.42 -6.67; Ti 4.84 -4.22 6.96; Mo -1.82 -6.44 -6.70; Mo -1.87 -2.59 -8.94; N 3.11 6.93 5.73; Ti -1.13 -0.81 9.47; Ti 0.28 1.77 9.47; Ti 1.79 -0.81 9.47; N 0.43 -5.10 8.21; N 0.18 5.20 8.20; Mo -3.62 2.56 -8.90; N -2.52 -5.10 8.22; Ti -2.66 1.77 9.47; Ti 0.37 -3.40 9.47; N -2.77 5.20 8.20; Ti 3.22 1.77 9.47; N 3.13 5.20 8.20; N 3.38 -5.09 8.21; Mo -0.86 -5.12 -8.92; Mo 0.95 5.15 -8.92; Ti -2.56 -3.39 9.47; Mo 1.87 -5.11 -8.91; Mo -1.77 5.16 -8.91; Ti -1.27 4.33 9.46; Ti 1.68 4.34 9.46; Ti 3.31 -3.40 9.47; N -1.16 0.92 10.67; N 0.32 -1.67 10.67; N 1.76 0.91 10.67; Mo -3.61 -5.13 -8.93; N -2.59 -1.67 10.67; N 0.25 3.48 10.67; Ti -1.03 -5.97 9.46; N 3.24 -1.68 10.68; Ti 0.37 1.24 -11.26; Ti -1.09 -1.34 -11.25; Ti 1.81 -1.35 -11.25; N -2.71 3.48 10.67; N -1.11 -4.26 10.68; Ti -2.58 1.25 -11.27; N 1.83 -4.26 10.68; N 3.19 3.49 10.67; Ti 0.10 6.90 9.46; Ti 0.34 -3.93 -11.25; Ti -1.25 3.81 -11.28; Ti -3.99 -1.34 -11.26; Ti 1.73 3.82 -11.28; Mo -2.68 -7.69 -8.91; Ti 3.05 6.90 9.46; Ti -2.57 -3.93 -11.25; N -1.36 6.04 10.68; Ti 3.26 -3.93 -11.26; N 1.61 6.04 10.67; N 4.78 -4.26 10.68; Ti -4.24 3.80 -11.28; Ti -1.08 -6.50 -11.26; Ti 1.88 -6.50 -11.27"}, "run_times": ["relaxations with the learned potential PET-MAD, which propose the guest's sites, 3 runs (128 to 175 atoms): 177 to 276 s each on 16 vCPUs (AMD EPYC).", "r²SCAN relaxation, 22 runs (128 to 175 atoms): 151 to 927 s each on 8 vCPUs (AMD EPYC, Intel Xeon).", "r²SCAN single point, with a search for lower electronic states, in the DFT code, 13 runs (128 to 176 atoms): 31 to 140 s each on one H200.", "PBEsol stresses of the perfect crystal, for its lattice, in the DFT code (1 atoms): 5 s on 16 vCPUs (AMD EPYC).", "PBEsol single point, with a search for lower electronic states, in the DFT code, 2 runs (128 atoms): 269 to 322 s each on 16 vCPUs (AMD EPYC).", "RPBE stresses of the perfect crystal, for its lattice, in the DFT code (1 atoms): 4 s on 16 vCPUs (AMD EPYC).", "RPBE single point, with a search for lower electronic states, in the DFT code, 2 runs (128 atoms): 164 to 328 s each on 16 vCPUs (AMD EPYC).", "PBEsol single point, with a search for lower electronic states, in the DFT code, 3 runs (175 to 176 atoms): 38 to 90 s each on one H200.", "PBEsol single point, with a search for lower electronic states, in the DFT code, 2 runs (175 atoms): 31 to 40 s each on one H100.", "RPBE single point, with a search for lower electronic states, in the DFT code, 4 runs (175 to 176 atoms): 34 to 107 s each on one H200.", "RPBE single point, with a search for lower electronic states, in the DFT code (175 atoms): 31 s on one H100.", "r²SCAN relaxation, 6 runs (175 to 176 atoms): 25 to 97 s each on one H200."]}